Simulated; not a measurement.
{"formula": "Gd6Mg23C", "space_group": "Fm-3m", "property": "plasma frequency and Fermi velocity", "method": {"name": "r²SCAN", "program": "The DFT code and BoltzTraP2 26.3.1", "known_error": "In our tests on 28 metals, its plasma frequencies missed the measured ones by 13% in the median and were mostly too high, most of all in the magnets Fe and FeSn, at 1.7 and 2.6 times the measured."}, "notes": ["The sums over the Fermi surface are at 300 K, without spin–orbit coupling. The plasma frequency is Drude's, unscreened. All electrons are taken to have one mean free path λ, which isn't calculated. Correlations that make electrons heavier are left out.", "These are the figures of the magnetic order that is given, and can change much with that order.", "The remaining notes are on the crystal's structure and ground state.", "r²SCAN can choose the wrong magnetic order in a metal."], "caution": "Some of these results are doubtful; see the notes after them.", "structure": {"cell": {"a": 14.257}, "sites": [["Gd", "24e", 0.3213, 0, 0], ["Mg", "4a", 0, 0, 0], ["Mg", "24d", 0, 0.25, 0.25], ["Mg", "32f", 0.12, 0.12, 0.12], ["Mg", "32f", 0.329, 0.329, 0.329], ["C", "4b", 0.5, 0.5, 0.5]], "relaxed_in": "r²SCAN", "starting_structure": "a measured one from the Crystallography Open Database"}, "values": {"plasma_frequency_eV": 1.77, "rms_fermi_velocity_1e5_m_per_s": 2.37, "resistivity_times_mean_free_path_1e-16_ohm_m2": 41.4}, "ground_state": {"method": "r²SCAN", "program": "dft", "energy_above_hull_meV_per_atom": 0, "magnetic_order": "antiferromagnetic"}, "notes_on_the_results": {"notes": ["On their own k-mesh, these sums have 0.51 states per eV and atom at the Fermi level.", "These figures aren't quite converged: between the two densest k-meshes that were used, the lowest, the middle and the highest plasma frequency differ by 0.05, 0.06 and 0.06 eV, and their root mean square by 3%.", "A check of the slopes at some points suggests that the interpolation makes the plasma frequency about 5% too low.", "The remaining notes are on the crystal's structure and ground state.", "In its magnetic order, a distortion strains the crystal by up to 0.3%, which is averaged out in the structure that is given."]}, "run_times": {"this_property": ["r²SCAN single point with band energies, 26 runs (60 atoms, 64 k-points, spin-polarised): from 2.4 min (bands at 15 k-points) to 17 min (bands at 312 k-points) on 16 vCPUs (AMD EPYC), summing to 4.6 h.", "BoltzTraP2, band interpolation and Boltzmann transport, 7 runs (60 atoms): from 2 s (44 bands, 24 irreducible k-points) to 70 s (44 bands, 1,869 irreducible k-points) on 4 vCPUs (AMD EPYC), summing to 1.8 min.", "Together these used 73 vCPU-hours."]}}